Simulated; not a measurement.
{"formula": "Mg3Cr2Si3O12", "space_group": "Ia-3d", "property": "lattice thermal conductivity", "of": {"temperature_K": 600}, "method": {"name": "the phonons' Boltzmann equation with three-phonon, four-phonon and isotope scattering but none by spins, and wave-like tunnelling between branches, on forces from r²SCAN+U", "program": "The DFT code, phono3py 4.13 and FourPhonon 1.3, with our own scripts for the force constants", "known_error": "In our tests near 300 K, some in PBEsol, crystals that were too anharmonic for this method or had imaginary modes came out at 0.3 to 4 times the measured value."}, "notes": ["The crystal is taken as perfectly ordered, and any mixing of its elements on one kind of site, as in a solid solution, would usually lower the conductivity, and greatly if their masses differ widely.", "The forces are those of the antiferromagnetic state that was calculated, at 0 K. Heat that the spins carry is left out, and so is their scattering of phonons. That scattering would lower the lattice's part, above all where the spins are disordered. In our test at 300 K, MnF₂, MnO and MnTe, and NiO and Fe₂O₃ with a U, came out at 0.7 to 1.4 times their measured conductivities, but Cr₂O₃ at 3.4 times.", "Wavevectors q are in the reciprocal axes of the conventional cell.", "The remaining notes are on the crystal's structure and ground state.", "In our tests on oxides, the gap in r²SCAN with a U missed measured ones by 0.5 eV on average, and was about as often too wide as too narrow.", "r²SCAN+U can choose the wrong magnetic order, or give one to a crystal that really has none."], "caution": "Some of these results are doubtful; see the notes after them.", "values": {"conductivity_W_per_m_K": null}, "structure": {"cell": {"a": 11.609}, "sites": [["Mg", "24c", 0.125, 0, 0.25], ["Cr", "16a", 0, 0, 0], ["Si", "24d", 0.375, 0, 0.25], ["O", "96h", 0.0338, 0.0541, 0.657]], "relaxed_in": "r²SCAN+U (U = 1 eV on Cr)", "starting_structure": "a calculated one from the Materials Project"}, "ground_state": {"method": "r²SCAN+U", "program": "dft", "energy_above_hull_meV_per_atom": 49, "magnetic_order": "antiferromagnetic", "kind_of_order_is_decided_in_this_method": false}, "notes_on_the_results": {"notes": ["The conductivity isn't settled, since at 600 K the calculated widths of its phonons are on average 11.3% of their frequencies, and we trust this perturbation theory only up to 8%. Without four-phonon scattering, whose calculated rates are unsure once they are so high, the mean width would be 6.8%. The fitted force constants give no imaginary phonon.", "The solution itself came to 1.94 W/(m K), as a mean over directions. That and the figures below may be far off, and count as no values. In our tests, crystals that were too anharmonic mostly came out at 0.4 to 0.9 times their measured conductivities, but CuI at 4 times. The force constants were fitted to the forces in 18 randomly displaced supercells, with Born charges found by perturbation theory with PBEsol+U, on the crystal as relaxed in that, with a U of 2.8 eV on Cr.", "The heat capacity is 3.75 MJ/(m³ K). In displacements as large as classical thermal motion's, the cubic forces are 18% of the harmonic ones. The strongest bonds set that figure, which says little of a loosely held atom. Over all the modes, most of which carry little heat, the phonons' widths are on average 11.3% of their frequencies, and would be 6.8% without four-phonon scattering. Four-phonon collisions make 16% of the scattering of those that carry the heat.", "Half of the heat is carried by phonons below 133 cm⁻¹, and nine tenths below 580, in a spectrum that reaches 1043 and whose widest gap runs from 685 to 842. Half is carried by free paths of over 0.81 nm, in modes that hold 1.2% of the heat capacity. Half is carried by phonons that are faster than 2.6 km/s, and half by those that live longer than 0.35 ps. These medians follow whichever modes still carry the heat, so more scattering can raise them.", "By frequency, in steps of 100 cm⁻¹ from zero, the shares of the heat are 46, 13, 9, 9, 8, 6, 3, 0, 1 and 4%, with 1% above 1000. By branch, counted from the lowest at each wavevector, the first 6 carry 15, 18, 13, 1, 0 and 0%, and the other 234 together 52%.", "These are the 8 modes with the largest shares of the heat on this mesh of 125 wavevectors, each with its number of equivalent wavevectors, its frequency, speed and lifetime, and their joint share: branch 2 at q = (1/5, 1/5, 0), ×12, 38 cm⁻¹, 4.4 km/s, 2.6 ps, 10.2%; branch 3 at q = (1/5, 1/5, 0), ×12, 65 cm⁻¹, 7.6 km/s, 0.84 ps, 9.8%; branch 1 at q = (1/5, 1/5, 0), ×12, 32 cm⁻¹, 4.0 km/s, 1.6 ps, 5.2%; branch 1 at q = (2/5, 1/5, 1/5), ×24, 59 cm⁻¹, 4.1 km/s, 1.0 ps, 5.2%; branch 2 at q = (2/5, 1/5, 1/5), ×24, 59 cm⁻¹, 3.8 km/s, 0.82 ps, 3.6%; branch 3 at q = (2/5, 0, 0), ×6, 92 cm⁻¹, 6.0 km/s, 0.81 ps, 2.5%; branch 21 at q = (3/5, 1/5, 0), ×24, 150 cm⁻¹, 4.5 km/s, 0.30 ps, 1.6%; branch 2 at q = (3/5, 1/5, 0), ×24, 71 cm⁻¹, 3.5 km/s, 0.49 ps, 1.6%. The modes nearest Γ also stand for the longer waves that the mesh misses, so their shares, and those of the lowest frequencies, depend on the mesh. The four-phonon rates are sampled at random, so the lifetime and share of a mode that is scattered mostly that way can be far off.", "It would be 6% higher without four-phonon scattering, 3% higher with one isotope of each element, and the same by relaxation times. Tunnelling between modes gives 77% of it, or 1.5 W/(m K), which is left out of the shares of the heat above. Our own correction for the longest sound waves, which phono3py's mesh samples poorly, gives 3% of the conductivity. In grains of 100 nm, whose walls scatter every phonon, it is 1.92 W/(m K), or 99% as much. That includes 1.5 W/(m K) of tunnelling, which was calculated again with the walls' scattering added to the modes' widths. Of the heat in those grains, tunnelling aside, half is carried below 145 cm⁻¹ and nine tenths below 583, and the lowest three branches carry 45%. Tunnelling isn't calculated again for the mean values without four-phonon scattering and with one isotope of each element, but is held at 1.5 W/(m K).", "By the fitted force constants, the lowest optical mode at Γ is 110 cm⁻¹, with 75% of its kinetic energy on Mg and 22% on O; and the lowest mode of the waves that double the cell, at N, is 76 cm⁻¹, moving the atoms mostly across the wavevector, with 45% of its kinetic energy on O, 19% on Cr, 19% on Mg and 17% on Si. A mode can be low because its atoms are heavy, so these shares needn't show which atom is held most loosely.", "At 600 K its phonons are strongly damped. Heat then also shifts their frequencies, which is left out, and can change the value by a third or more.", "A separate calculation of its harmonic spectrum, by frozen waves, found no imaginary mode at its own wavevectors.", "The remaining notes are on the crystal's structure and ground state.", "The magnetic order is undecided, since the lowest states are too close to rank with confidence.", "The gap depends on the order: in r²SCAN+U and on the same k-points, another state, with a net moment of 1.5 μB per formula unit, has a gap that is 0.15 eV narrower."]}, "run_times": {"this_property": ["Drawing of randomly displaced supercells: 8 s on 4 vCPUs (AMD EPYC).", "r²SCAN+U single point, 18 runs (spin-polarised): from 90 s (240 atoms, 4 k-points) to 5.3 min (400 atoms, 4 k-points) on 16 vCPUs (AMD EPYC), summing to 48 min.", "PBEsol+U single point, 2 runs (80 atoms, spin-polarised): 22 s (3×3×3 k-mesh) and 25 s (4×4×4 k-mesh) on 16 vCPUs (AMD EPYC).", "PBEsol+U relaxation (80 atoms, 3×3×3 k-mesh, spin-polarised, 6 steps): 32 s on 16 vCPUs (AMD EPYC).", "PBEsol+U single point with band energies, 2 runs (80 atoms, 4×4×4 k-mesh, spin-polarised): 31 s (bands at 4 k-points) and 37 s (bands at 8 k-points) on 16 vCPUs (AMD EPYC).", "PBEsol+U DFPT permittivity and Born charges with their ground state (80 atoms, 3×3×3 k-mesh, spin-polarised): 11 min on 16 vCPUs (AMD EPYC).", "phono3py and FourPhonon, phonon Boltzmann transport with three-phonon scattering and randomly sampled four-phonon processes, after a fit of force constants to given forces (80 atoms, 125 three-phonon q-points): 33 min on 32 vCPUs (AMD EPYC).", "Together these used 34 vCPU-hours."]}}